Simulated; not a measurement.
{"formula": "MgMnPd14", "space_group": "P4/mmm", "property": "Bader charges", "method": {"name": "r²SCAN, with Bader's analysis of the density", "program": "our DFT code", "known_error": "In our tests on over 100 crystals, our DFT code's and VASP's mean charges of an element differed by 0.01 e in the median, and by about 0.3 e at most, in perchlorates, where our DFT code's match a calculation with all the electrons."}, "notes": ["Sites are numbered by element in the order of the structure's list, and are given only where an element's atoms differ by 0.05 e or more.", "A Bader charge is not an oxidation state: in a salt it's usually smaller, and in an alloy it also counts how the atoms share the space.", "Our own script averages the atoms' charges, and gives any maximum of the density on a bond between two like atoms of a non-metal or metalloid to those atoms.", "Electrons between the atoms, as in an electride, count as an atom's unless the density has a maximum there.", "The remaining notes are on the crystal's structure and ground state.", "r²SCAN can give a metal moments that are too large, or that the real one lacks, and can choose the wrong order."], "values": {"mean_charges_e": {"Mg": 1.62, "Mn": 0.98, "Pd": -0.19}, "charges_of_unlike_sites_e": {"Pd1": -0.03, "Pd2": -0.01, "Pd3": -0.04, "Pd4": -0.37, "Pd5": -0.22}, "mean_basin_volumes_Å3": {"Mg": 5.2, "Mn": 10.7, "Pd": 16.0}}, "structure": {"cell": {"a": 5.519, "c": 7.856}, "sites": [["Mg", "1a", 0, 0, 0], ["Mn", "1c", 0.5, 0.5, 0], ["Pd", "1b", 0, 0, 0.5], ["Pd", "1d", 0.5, 0.5, 0.5], ["Pd", "2e", 0, 0.5, 0.5], ["Pd", "2f", 0, 0.5, 0], ["Pd", "8r", 0.2508, 0.2508, 0.2472]], "relaxed_in": "r²SCAN", "starting_structure": "a calculated one from the Alexandria database"}, "ground_state": {"method": "r²SCAN", "program": "our DFT code", "energy_above_hull_meV_per_atom": 8, "magnetic_order": "ferromagnetic"}, "run_times": {"this_property": ["Our DFT code, r²SCAN single point with Bader charges (16 atoms, 1,152 k-points, spin-polarised): 2.4 min on 16 vCPUs (Intel Xeon)."]}}